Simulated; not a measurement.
{"formula": "Zr6O11", "space_group": "Pmm2", "property": "Pockels effect", "method": {"name": "r²SCAN perturbation theory for χ⁽²⁾, the Raman tensors, the Born charges and the vibrations at Γ, in a clamped cell at 0 K and at low optical frequency", "program": "The DFT code, with our own scripts for combining those by Veithen, Gonze and Ghosez's formula", "known_error": "In our tests on three crystals whose gaps in r²SCAN are under 1.5 eV, CdSe's r was 0.9 times the measured one, GaAs's 1.4 times, and CuCl's had the wrong sign."}, "notes": ["r is in Voigt's notation, with x, y and z along a, b and c. Symmetry gives the entries that aren't listed, and all change sign in the inverted crystal.", "Each largest value is over all polarisations of the light and directions of the field. The field's sense, which isn't given, is the one that makes r positive, and its parts' signs follow that.", "A field E changes the refractive index n by −n³rE/2."], "caution": "The crystal's structure or ground state is in some doubt; see the notes after the results.", "structure": {"cell": {"a": 3.587, "b": 3.604, "c": 15.612}, "sites": [["Zr", "1a", 0, 0, 0], ["Zr", "1a", 0, 0, 0.3313], ["Zr", "1a", 0, 0, 0.6645], ["Zr", "1d", 0.5, 0.5, 0.1665], ["Zr", "1d", 0.5, 0.5, 0.4969], ["Zr", "1d", 0.5, 0.5, 0.8319], ["O", "1b", 0, 0.5, 0.0655], ["O", "1b", 0, 0.5, 0.2337], ["O", "1b", 0, 0.5, 0.3972], ["O", "1b", 0, 0.5, 0.5641], ["O", "1b", 0, 0.5, 0.7311], ["O", "1b", 0, 0.5, 0.8984], ["O", "1c", 0.5, 0, 0.1046], ["O", "1c", 0.5, 0, 0.4311], ["O", "1c", 0.5, 0, 0.5989], ["O", "1c", 0.5, 0, 0.7669], ["O", "1c", 0.5, 0, 0.9351]], "relaxed_in": "r²SCAN", "starting_structure": "a calculated one from the Alexandria database"}, "values": {"largest_r_pm_per_V": 11.9, "largest_n3r_pm_per_V": 184, "largest_n3r_over_the_permittivity_along_the_field_pm_per_V": 2.78, "of_the_largest_r": {"light_polarised": "at θ = 45° from z and φ = 0° from x", "field": "along a", "electrons_part_pm_per_V": 2.66, "ions_part_pm_per_V": 9.23, "clamped_permittivity_along_the_field": 93.1, "vibrations_that_give_most": [{"frequency_cm-1": 33, "part_pm_per_V": 4.56, "kinetic_energy": "78% on Zr and 22% on O"}, {"frequency_cm-1": 80, "part_pm_per_V": 2.57, "kinetic_energy": "69% on O and 31% on Zr"}, {"frequency_cm-1": 122, "part_pm_per_V": 1.5, "kinetic_energy": "66% on Zr and 34% on O"}]}, "of_the_largest_n3r_over_the_permittivity": {"light_polarised": "at θ = 58° from z and φ = 0° from x", "field": "at θ = 24° from z and φ = 0° from x", "refractive_index": 2.55, "r_pm_per_V": 5.07, "electrons_part_pm_per_V": 2.32, "ions_part_pm_per_V": 2.76, "clamped_permittivity_along_the_field": 30.3, "vibrations_that_give_most": [{"frequency_cm-1": 33, "part_pm_per_V": 1.69, "kinetic_energy": "78% on Zr and 22% on O"}, {"frequency_cm-1": 350, "part_pm_per_V": -1.18, "kinetic_energy": "76% on O and 24% on Zr"}]}, "r_pm_per_V": {"r51": 11.9, "r42": 4.97, "r23": -1.92, "r13": 1.46, "r33": -1.1}, "electrons_parts_pm_per_V": {"r51": 2.64, "r42": -2.42, "r23": -1.75, "r13": 1.99, "r33": 0.16}, "ions_parts_pm_per_V": {"r51": 9.24, "r42": 7.39, "r23": -0.17, "r13": -0.53, "r33": -1.27}, "refractive_indices_for_light_polarised": {"along a": 2.667, "along b": 2.723, "along c": 2.313}}, "ground_state": {"method": "r²SCAN", "program": "dft", "energy_above_hull_meV_per_atom": 82, "magnetic_order": "none"}, "notes_on_the_results": {"notes": ["The electrons' response keeps r²SCAN's own gap, which is about 0.8 eV on its k-mesh, though a mesh can miss the band edges. The cell is clamped, as above its acoustic resonances, so the part that a piezoelectric strain adds is left out.", "An assumed error of 0.06 eV/Å² in the force constants could change the largest r by about 1.95 pm/V.", "The product n³r is largest for about the same light and field as r.", "An assumed error of 0.06 eV/Å² in the force constants could change the r in the largest n³r over the permittivity by about 0.74 pm/V.", "The remaining notes are on the crystal's structure and ground state.", "Learned potentials relaxed some other structures of this formula and put them higher, and DFT didn't calculate them, so one may still be lower.", "At its size, the gap in r²SCAN is typically 20 to 40% too narrow, by our tests, and can be under half the real one."]}, "run_times": {"this_property": ["r²SCAN DFPT Raman tensors and χ⁽²⁾ with their ground state (17 atoms, 98 k-points, 363-point k-mesh for the density and further k-points of its own for the field's response): 8.2 min on 16 vCPUs (AMD EPYC).", "r²SCAN DFPT Γ-point phonons, permittivity and Born charges with their ground state (17 atoms, 140 k-points, further k-points of its own for the field's response): 8 s on one H100 GPU.", "r²SCAN DFPT Γ-point phonons with their ground state (17 atoms, 504 k-points): 2.5 min on 16 vCPUs (AMD EPYC).", "Together these used 2.9 vCPU-hours and 8 s of an H100."]}}